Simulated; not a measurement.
{"series": "Core levels after adsorption of HfCl4 on the hydroxylated (100) faces of Si and Ge", "what_changes": "the share of Ge", "about": "These values are gathered from the members' own records, and the series may have further members that aren't given here. A pair of members is compared in the methods that have both. The methods disagree on it if two put it in opposite orders, each by more than any stated margin, and it's otherwise too close to tell if one is within that margin. Signs are counted likewise. A percentage is null where the mean size is within the margin. Agreement between methods doesn't show that they're right.", "quantities": [{"quantity": "Hf 4f7/2 binding energy from the clean face's vacuum level, in eV", "methods_and_checks": ["Plane-wave PAW DFT in VASP 6.6.1, as the difference of total energies with and without a core hole, corrected on a surface for the hole's periodic images. Each functional takes the same structure, which r²SCAN+rVV10 in our DFT code relaxed, mostly from a learned potential's proposal. Each element's binding energies are tied to one measured line, so the functionals' agreement on their size shows little, and it's their changes between members that test them. The runs have a frozen core, and on our test molecules r²SCAN's 2p shifts of Al, Si, P and S were on average 6 to 7% larger than all-electron PySCF's, by up to 0.6 eV, and some metals' were off by as large a share or more. A small shift whose initial- and final-state parts nearly cancel can be off by a larger one. A member with unlike atoms of an element gives the sort that its note names. Unless the quantity names an element, that atom can be of another element from one member to the next, as the one that binds comes first. Outside metals each face has its own zero, its vacuum level, so a change of binding energy between faces includes that of their potentials, and spectra wouldn't show it as it stands. Members can differ in their site and coverage, and their own records have the known errors."], "members": [{"member": "Si(100)-(2×1), with one OH and one H on each dimer, and every OH on the same side of the row", "note": "4f7/2 of Hf in HfCl4, bonded to 4 Cl, and to 2 O of the surface; its own record has a doubt; its sort is unchecked against measurements. Its energy was slow to settle, probably as electrons drifted into a level that the hole pulls down, so every functional's value may include some or all of that transfer.", "r²SCAN": 21.74, "HSE06": 21.76, "PBEsol": 21.32}, {"member": "Si₀.₅Ge₀.₅(100), with OH on each dimer's Si and H on its Ge, on alternate sides of the row", "note": "4f7/2 of Hf in HfCl4, bonded to 4 Cl, and to O of the surface; its own record has a doubt; its sort is unchecked against measurements. Its energy was slow to settle, probably as electrons drifted into a level that the hole pulls down, so every functional's value may include some or all of that transfer. Its values, but for PBEsol's, are from a second start, which stops sooner, with less transfer of electrons, and where a transfer is real the first may be the better.", "PBEsol": 21.8}, {"member": "Ge(100)-(2×1), with one OH and one H on each dimer, and every OH on the same side of the row", "note": "4f7/2 of Hf in HfCl4, bonded to 4 Cl, and to 2 O of the surface; its own record has a doubt; its sort is unchecked against measurements. Its energy was slow to settle, probably as electrons drifted into a level that the hole pulls down, so every functional's value may include some or all of that transfer.", "r²SCAN": 21.59, "HSE06": 21.61, "PBEsol": 21.15}]}, {"quantity": "shift from free HfCl4's Hf bonded to 4 Cl, in eV", "methods_and_checks": ["Plane-wave PAW DFT in VASP 6.6.1, as the difference of total energies with and without a core hole, corrected on a surface for the hole's periodic images. Each functional takes the same structure, which r²SCAN+rVV10 in our DFT code relaxed, mostly from a learned potential's proposal. Each element's binding energies are tied to one measured line, so the functionals' agreement on their size shows little, and it's their changes between members that test them. The runs have a frozen core, and on our test molecules r²SCAN's 2p shifts of Al, Si, P and S were on average 6 to 7% larger than all-electron PySCF's, by up to 0.6 eV, and some metals' were off by as large a share or more. A small shift whose initial- and final-state parts nearly cancel can be off by a larger one. A member with unlike atoms of an element gives the sort that its note names. Unless the quantity names an element, that atom can be of another element from one member to the next, as the one that binds comes first. Outside metals each face has its own zero, its vacuum level, so a change of binding energy between faces includes that of their potentials, and spectra wouldn't show it as it stands. Members can differ in their site and coverage, and their own records have the known errors."], "members": [{"member": "Si(100)-(2×1), with one OH and one H on each dimer, and every OH on the same side of the row", "note": "4f7/2 of Hf in HfCl4, bonded to 4 Cl, and to 2 O of the surface; counted from free HfCl4's Hf bonded to 4 Cl; its own record has a doubt; its sort is unchecked against measurements. Its energy was slow to settle, probably as electrons drifted into a level that the hole pulls down, so every functional's value may include some or all of that transfer.", "r²SCAN": -2.53, "HSE06": -2.51, "PBEsol": -2.57}, {"member": "Si₀.₅Ge₀.₅(100), with OH on each dimer's Si and H on its Ge, on alternate sides of the row", "note": "4f7/2 of Hf in HfCl4, bonded to 4 Cl, and to O of the surface; counted from free HfCl4's Hf bonded to 4 Cl; its own record has a doubt; its sort is unchecked against measurements. Its energy was slow to settle, probably as electrons drifted into a level that the hole pulls down, so every functional's value may include some or all of that transfer. Its values, but for PBEsol's, are from a second start, which stops sooner, with less transfer of electrons, and where a transfer is real the first may be the better.", "r²SCAN": -1.99, "HSE06": -1.99, "PBEsol": -2.08}, {"member": "Ge(100)-(2×1), with one OH and one H on each dimer, and every OH on the same side of the row", "note": "4f7/2 of Hf in HfCl4, bonded to 4 Cl, and to 2 O of the surface; counted from free HfCl4's Hf bonded to 4 Cl; its own record has a doubt; its sort is unchecked against measurements. Its energy was slow to settle, probably as electrons drifted into a level that the hole pulls down, so every functional's value may include some or all of that transfer.", "r²SCAN": -2.68, "HSE06": -2.66, "PBEsol": -2.73}], "agreement": {"margin": 0.1, "all methods": {"on_each_member's_sign": {"agree": 3, "disagree": 0}, "on_each_pair's_order": {"agree": 3, "disagree": 0}}, "HSE06 against r²SCAN": {"on_each_member's_sign": {"agree": 3, "disagree": 0}, "on_each_pair's_order": {"agree": 3, "disagree": 0}, "mean_difference": 0.0133, "mean_absolute_difference_as_percent_of_the_mean_size": 0.6, "mean_absolute_difference_in_changes_between_members_as_percent_of_their_mean_size": 2.9}, "PBEsol against r²SCAN": {"on_each_member's_sign": {"agree": 3, "disagree": 0}, "on_each_pair's_order": {"agree": 3, "disagree": 0}, "mean_difference": -0.06, "mean_absolute_difference_as_percent_of_the_mean_size": 2.5, "mean_absolute_difference_in_changes_between_members_as_percent_of_their_mean_size": 7.2}}}, {"quantity": "Cl 2p3/2 binding energy from the clean face's vacuum level, in eV", "methods_and_checks": ["Plane-wave PAW DFT in VASP 6.6.1, as the difference of total energies with and without a core hole, corrected on a surface for the hole's periodic images. Each functional takes the same structure, which r²SCAN+rVV10 in our DFT code relaxed, mostly from a learned potential's proposal. Each element's binding energies are tied to one measured line, so the functionals' agreement on their size shows little, and it's their changes between members that test them. The runs have a frozen core, and on our test molecules r²SCAN's 2p shifts of Al, Si, P and S were on average 6 to 7% larger than all-electron PySCF's, by up to 0.6 eV, and some metals' were off by as large a share or more. A small shift whose initial- and final-state parts nearly cancel can be off by a larger one. A member with unlike atoms of an element gives the sort that its note names. Unless the quantity names an element, that atom can be of another element from one member to the next, as the one that binds comes first. Outside metals each face has its own zero, its vacuum level, so a change of binding energy between faces includes that of their potentials, and spectra wouldn't show it as it stands. Members can differ in their site and coverage, and their own records have the known errors."], "members": [{"member": "Si(100)-(2×1), with one OH and one H on each dimer, and every OH on the same side of the row", "note": "2p3/2 of Cl in HfCl4, bonded to Hf; its sort is unchecked against measurements", "r²SCAN": 202.96, "HSE06": 202.97, "PBEsol": 202.98}, {"member": "Si₀.₅Ge₀.₅(100), with OH on each dimer's Si and H on its Ge, on alternate sides of the row", "note": "2p3/2 of Cl in HfCl4, bonded to Hf; its sort is unchecked against measurements", "r²SCAN": 204.09, "HSE06": 204.12, "PBEsol": 204.07}, {"member": "Ge(100)-(2×1), with one OH and one H on each dimer, and every OH on the same side of the row", "note": "2p3/2 of Cl in HfCl4, bonded to Hf; its sort is unchecked against measurements", "r²SCAN": 203.03, "HSE06": 203.05, "PBEsol": 203.05}], "agreement": {"margin": 0.1, "all methods": {"on_each_member's_sign": {"agree": 3, "disagree": 0}, "on_each_pair's_order": {"agree": 2, "disagree": 0, "too_close_to_tell": 1}}, "HSE06 against r²SCAN": {"on_each_member's_sign": {"agree": 3, "disagree": 0}, "on_each_pair's_order": {"agree": 2, "disagree": 0, "too_close_to_tell": 1}, "mean_difference": 0.02, "mean_absolute_difference_as_percent_of_the_mean_size": 0.0, "mean_absolute_difference_in_changes_between_members_as_percent_of_their_mean_size": 1.8}, "PBEsol against r²SCAN": {"on_each_member's_sign": {"agree": 3, "disagree": 0}, "on_each_pair's_order": {"agree": 2, "disagree": 0, "too_close_to_tell": 1}, "mean_difference": 0.00667, "mean_absolute_difference_as_percent_of_the_mean_size": 0.0, "mean_absolute_difference_in_changes_between_members_as_percent_of_their_mean_size": 3.5}}}, {"quantity": "shift from free HfCl4's Cl bonded to Hf, in eV", "methods_and_checks": ["Plane-wave PAW DFT in VASP 6.6.1, as the difference of total energies with and without a core hole, corrected on a surface for the hole's periodic images. Each functional takes the same structure, which r²SCAN+rVV10 in our DFT code relaxed, mostly from a learned potential's proposal. Each element's binding energies are tied to one measured line, so the functionals' agreement on their size shows little, and it's their changes between members that test them. The runs have a frozen core, and on our test molecules r²SCAN's 2p shifts of Al, Si, P and S were on average 6 to 7% larger than all-electron PySCF's, by up to 0.6 eV, and some metals' were off by as large a share or more. A small shift whose initial- and final-state parts nearly cancel can be off by a larger one. A member with unlike atoms of an element gives the sort that its note names. Unless the quantity names an element, that atom can be of another element from one member to the next, as the one that binds comes first. Outside metals each face has its own zero, its vacuum level, so a change of binding energy between faces includes that of their potentials, and spectra wouldn't show it as it stands. Members can differ in their site and coverage, and their own records have the known errors."], "members": [{"member": "Si(100)-(2×1), with one OH and one H on each dimer, and every OH on the same side of the row", "note": "2p3/2 of Cl in HfCl4, bonded to Hf; counted from free HfCl4's Cl bonded to Hf; its sort is unchecked against measurements", "r²SCAN": -3.17, "HSE06": -3.18, "PBEsol": -3.16}, {"member": "Si₀.₅Ge₀.₅(100), with OH on each dimer's Si and H on its Ge, on alternate sides of the row", "note": "2p3/2 of Cl in HfCl4, bonded to Hf; counted from free HfCl4's Cl bonded to Hf; its sort is unchecked against measurements", "r²SCAN": -2.04, "HSE06": -2.03, "PBEsol": -2.07}, {"member": "Ge(100)-(2×1), with one OH and one H on each dimer, and every OH on the same side of the row", "note": "2p3/2 of Cl in HfCl4, bonded to Hf; counted from free HfCl4's Cl bonded to Hf; its sort is unchecked against measurements", "r²SCAN": -3.1, "HSE06": -3.1, "PBEsol": -3.09}], "agreement": {"margin": 0.1, "all methods": {"on_each_member's_sign": {"agree": 3, "disagree": 0}, "on_each_pair's_order": {"agree": 2, "disagree": 0, "too_close_to_tell": 1}}, "HSE06 against r²SCAN": {"on_each_member's_sign": {"agree": 3, "disagree": 0}, "on_each_pair's_order": {"agree": 2, "disagree": 0, "too_close_to_tell": 1}, "mean_difference": 0.0, "mean_absolute_difference_as_percent_of_the_mean_size": 0.2, "mean_absolute_difference_in_changes_between_members_as_percent_of_their_mean_size": 1.8}, "PBEsol against r²SCAN": {"on_each_member's_sign": {"agree": 3, "disagree": 0}, "on_each_pair's_order": {"agree": 2, "disagree": 0, "too_close_to_tell": 1}, "mean_difference": -0.00333, "mean_absolute_difference_as_percent_of_the_mean_size": 0.6, "mean_absolute_difference_in_changes_between_members_as_percent_of_their_mean_size": 3.5}}}]}